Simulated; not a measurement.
{"series": "the N vacancy + H₂ → 2 H on its cations, in a cell of charge +1, at the vacancy that N274 leaves in a stack of Si₃N₄ on the polar faces of Al₀.₂₅Ga₀.₇₅N, and in stacks of the same bonding, by the channel's share of Al", "what_changes": "the channel's share of Al", "about": "These values are gathered from the members' own records, and the series may have further members that aren't given here. A pair of members is compared in the methods that have both. The methods disagree on it if two put it in opposite orders, each by more than any stated margin, and it's otherwise too close to tell if one is within that margin. Signs are counted likewise. A percentage is null where the mean size is within the margin. Agreement between methods doesn't show that they're right.", "quantities": [{"quantity": "the barrier from the start, in eV", "methods_and_checks": ["Plane-wave PAW DFT, with waves that fade out about a cutoff of 510 eV and end at 561, the one k-point (¼, ¼, ¼) and 0.01 eV of Gaussian smearing. A learned potential proposed each route, and r²SCAN and HSE06 each relaxed its ends and its elastic band, unless a member's note says otherwise. The other hybrids are single points on HSE06's path, and the other functionals on r²SCAN's. Each member has its own lowest route, so the partner atoms can differ, as well as what the series changes. A route has a start and an end. Each is this route's own local minimum, with the reactants or the products side by side, and their lowest form can lie well under it. Against 10 measured activation energies of H₂'s reaction with dangling bonds and of the H's loss, with zero-point terms, HSE06 was 0.35 eV off on average (16% of their size). That missed our marks, but beat predicting no change between like cases. The others' mean misses were: HISS 0.36 eV (17%), r²SCAN 0.39 eV (18%). At the Si and Ge of a channel, its barriers counted from H₂ in the gas were on average 0.33 eV too low (21%), and its energies to free an H atom 0.48 eV too high (18%). Some of the measured barriers count from H₂ dissolved in the oxide, which could move that first error by 0.1 eV (6%) either way. Those are all in Si, SiGe, SiC or SiO₂, and no other material's, passivant's or step's energy was checked."], "members": [{"member": "0%: a vacancy of N, with GaN", "note": "In HSE06 and r²SCAN the step between the relaxed ends differs from its name, as N7–Si188 also breaks and Si187–Si192 also breaks. In r²SCAN another route's start, with the reactants placed otherwise, lies 0.24 eV under this one's, so the barrier from there is that much higher.", "HSE06": 0.81, "HISS": 0.8, "r²SCAN": 0.69}, {"member": "25%: a vacancy of N, with Al₀.₂₅Ga₀.₇₅N", "note": "In HSE06 and r²SCAN the step between the relaxed ends differs from its name, as N7–Si188 also breaks and Si187–Si192 also breaks. In r²SCAN another route's start, with the reactants placed otherwise, lies 0.27 eV under this one's, so the barrier from there is that much higher.", "HSE06": 0.8, "HISS": 0.81, "r²SCAN": 0.69}], "agreement": {"margin": 0.05, "all methods": {"on_each_member's_sign": {"agree": 2, "disagree": 0}, "on_each_pair's_order": {"agree": 0, "disagree": 0, "too_close_to_tell": 1}}, "HISS against HSE06": {"on_each_member's_sign": {"agree": 2, "disagree": 0}, "on_each_pair's_order": {"agree": 0, "disagree": 0, "too_close_to_tell": 1}, "mean_difference": 0.0, "mean_absolute_difference_as_percent_of_the_mean_size": 1.2, "mean_absolute_difference_in_changes_between_members_as_percent_of_their_mean_size": null}, "r²SCAN against HSE06": {"on_each_member's_sign": {"agree": 2, "disagree": 0}, "on_each_pair's_order": {"agree": 0, "disagree": 0, "too_close_to_tell": 1}, "mean_difference": -0.115, "mean_absolute_difference_as_percent_of_the_mean_size": 14.3, "mean_absolute_difference_in_changes_between_members_as_percent_of_their_mean_size": null}}}, {"quantity": "the reverse barrier, in eV", "methods_and_checks": ["Plane-wave PAW DFT, with waves that fade out about a cutoff of 510 eV and end at 561, the one k-point (¼, ¼, ¼) and 0.01 eV of Gaussian smearing. A learned potential proposed each route, and r²SCAN and HSE06 each relaxed its ends and its elastic band, unless a member's note says otherwise. The other hybrids are single points on HSE06's path, and the other functionals on r²SCAN's. Each member has its own lowest route, so the partner atoms can differ, as well as what the series changes. A route has a start and an end. Each is this route's own local minimum, with the reactants or the products side by side, and their lowest form can lie well under it. Against 10 measured activation energies of H₂'s reaction with dangling bonds and of the H's loss, with zero-point terms, HSE06 was 0.35 eV off on average (16% of their size). That missed our marks, but beat predicting no change between like cases. The others' mean misses were: HISS 0.36 eV (17%), r²SCAN 0.39 eV (18%). At the Si and Ge of a channel, its barriers counted from H₂ in the gas were on average 0.33 eV too low (21%), and its energies to free an H atom 0.48 eV too high (18%). Some of the measured barriers count from H₂ dissolved in the oxide, which could move that first error by 0.1 eV (6%) either way. Those are all in Si, SiGe, SiC or SiO₂, and no other material's, passivant's or step's energy was checked."], "members": [{"member": "0%: a vacancy of N, with GaN", "note": "In HSE06 and r²SCAN the step between the relaxed ends differs from its name, as N7–Si188 also breaks and Si187–Si192 also breaks. In r²SCAN another route's start, with the reactants placed otherwise, lies 0.24 eV under this one's, so the barrier from there is that much higher.", "HSE06": 1.17, "HISS": 1.38, "r²SCAN": 1.14}, {"member": "25%: a vacancy of N, with Al₀.₂₅Ga₀.₇₅N", "note": "In HSE06 and r²SCAN the step between the relaxed ends differs from its name, as N7–Si188 also breaks and Si187–Si192 also breaks. In r²SCAN another route's start, with the reactants placed otherwise, lies 0.27 eV under this one's, so the barrier from there is that much higher.", "HSE06": 1.17, "HISS": 1.39, "r²SCAN": 1.15}], "agreement": {"margin": 0.05, "all methods": {"on_each_member's_sign": {"agree": 2, "disagree": 0}, "on_each_pair's_order": {"agree": 0, "disagree": 0, "too_close_to_tell": 1}}, "HISS against HSE06": {"on_each_member's_sign": {"agree": 2, "disagree": 0}, "on_each_pair's_order": {"agree": 0, "disagree": 0, "too_close_to_tell": 1}, "mean_difference": 0.215, "mean_absolute_difference_as_percent_of_the_mean_size": 18.4, "mean_absolute_difference_in_changes_between_members_as_percent_of_their_mean_size": null}, "r²SCAN against HSE06": {"on_each_member's_sign": {"agree": 2, "disagree": 0}, "on_each_pair's_order": {"agree": 0, "disagree": 0, "too_close_to_tell": 1}, "mean_difference": -0.025, "mean_absolute_difference_as_percent_of_the_mean_size": 2.1, "mean_absolute_difference_in_changes_between_members_as_percent_of_their_mean_size": null}}}, {"quantity": "the reaction energy, in eV", "methods_and_checks": ["Plane-wave PAW DFT, with waves that fade out about a cutoff of 510 eV and end at 561, the one k-point (¼, ¼, ¼) and 0.01 eV of Gaussian smearing. A learned potential proposed each route, and r²SCAN and HSE06 each relaxed its ends and its elastic band, unless a member's note says otherwise. The other hybrids are single points on HSE06's path, and the other functionals on r²SCAN's. Each member has its own lowest route, so the partner atoms can differ, as well as what the series changes. A route has a start and an end. Each is this route's own local minimum, with the reactants or the products side by side, and their lowest form can lie well under it. Against 10 measured activation energies of H₂'s reaction with dangling bonds and of the H's loss, with zero-point terms, HSE06 was 0.35 eV off on average (16% of their size). That missed our marks, but beat predicting no change between like cases. The others' mean misses were: HISS 0.36 eV (17%), r²SCAN 0.39 eV (18%). At the Si and Ge of a channel, its barriers counted from H₂ in the gas were on average 0.33 eV too low (21%), and its energies to free an H atom 0.48 eV too high (18%). Some of the measured barriers count from H₂ dissolved in the oxide, which could move that first error by 0.1 eV (6%) either way. Those are all in Si, SiGe, SiC or SiO₂, and no other material's, passivant's or step's energy was checked."], "members": [{"member": "0%: a vacancy of N, with GaN", "note": "In HSE06 and r²SCAN the step between the relaxed ends differs from its name, as N7–Si188 also breaks and Si187–Si192 also breaks. In r²SCAN another route's start, with the reactants placed otherwise, lies 0.24 eV under this one's, so the barrier from there is that much higher.", "HSE06": -0.36, "HISS": -0.58, "r²SCAN": -0.45}, {"member": "25%: a vacancy of N, with Al₀.₂₅Ga₀.₇₅N", "note": "In HSE06 and r²SCAN the step between the relaxed ends differs from its name, as N7–Si188 also breaks and Si187–Si192 also breaks. In r²SCAN another route's start, with the reactants placed otherwise, lies 0.27 eV under this one's, so the barrier from there is that much higher.", "HSE06": -0.37, "HISS": -0.58, "r²SCAN": -0.46}], "agreement": {"margin": 0.05, "all methods": {"on_each_member's_sign": {"agree": 2, "disagree": 0}, "on_each_pair's_order": {"agree": 0, "disagree": 0, "too_close_to_tell": 1}}, "HISS against HSE06": {"on_each_member's_sign": {"agree": 2, "disagree": 0}, "on_each_pair's_order": {"agree": 0, "disagree": 0, "too_close_to_tell": 1}, "mean_difference": -0.215, "mean_absolute_difference_as_percent_of_the_mean_size": 58.9, "mean_absolute_difference_in_changes_between_members_as_percent_of_their_mean_size": null}, "r²SCAN against HSE06": {"on_each_member's_sign": {"agree": 2, "disagree": 0}, "on_each_pair's_order": {"agree": 0, "disagree": 0, "too_close_to_tell": 1}, "mean_difference": -0.09, "mean_absolute_difference_as_percent_of_the_mean_size": 24.7, "mean_absolute_difference_in_changes_between_members_as_percent_of_their_mean_size": null}}}]}